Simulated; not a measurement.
{"formula": "TbFeO3", "space_group": "Pnma", "property": "the electronic and static permittivities, Born charges and optical vibrations at Γ", "method": {"name": "the dielectric response, starting from the crystal as relaxed in r²SCAN+U (U = 2.5 eV on Fe)", "program": "our DFT code", "run_in": "PBEsol+U", "as_run": ["Perturbation theory here doesn't take r²SCAN+U with spin, so the crystal was relaxed again in PBEsol+U, with a U of 3.5 eV on Fe. Its cell is then 1.1% smaller, and its gap on the k-mesh is 2.04 eV."], "by_quantity": ["birefringence: PBEsol+U, of the electrons alone, at long wavelengths, on the crystal relaxed again in that, with a U of 3.5 eV on Fe; in size", "electronic permittivity, static permittivity: PBEsol+U, on the crystal relaxed again in that, with a U of 3.5 eV on Fe", "refractive index: PBEsol+U, of the electrons alone, at long wavelengths, on the crystal relaxed again in that, with a U of 3.5 eV on Fe"], "in_general": "Perturbation theory gives the electronic permittivity and Born charges, without dispersion corrections. Where it can't take the ground state's functional, the crystal is relaxed in another. Harmonic vibrations give the ions' part. Against measurements, r²SCAN's electronic permittivity was typically 5% off (HSE06's 2%), at worst 31% high or 66% low, and the top frequency 3%. Across 120 crystals, r²SCAN's static permittivity was typically 4% off below 20, and 21% above. Our DFT code gives the electrons' response and force constants. A repeat uses VASP. Our own scripts take slopes where VASP gives only forces or Berry phases, impose symmetry and sum rules, find the modes, and apply Gonze and Lee's formulas.", "caveats": ["In our tests on other crystals, without a U, PBEsol's electronic permittivity was typically 10% above measurement, and more at narrow gaps.", "Our PAW files hold the 4f electrons of Tb in the core, as those of a trivalent ion, so its 4f moments and levels are left out unless a method treats that shell by name."]}, "notes": ["Our DFT code calculated the response to a field and the vibrations at Γ by perturbation theory in PBEsol+U, for the relaxed crystal, in its magnetic order."], "values": {"electronic_permittivity": 6.45, "static_permittivity": 26.6, "refractive_index": 2.539, "birefringence": 0.075, "lowest_optical_vibration_at_Γ_in_cm⁻¹": 78, "highest_vibration_at_Γ_without_the_longitudinal_shift_in_cm⁻¹": 626, "highest_vibration_at_Γ_with_the_longitudinal_shift_in_cm⁻¹": 626}, "structure": {"cell": {"a": 5.609, "b": 7.638, "c": 5.297}, "sites": [["Tb", "4c", 0.068, 0.25, 0.4812], ["Fe", "4a", 0, 0, 0], ["O", "4c", 0.462, 0.25, 0.6097], ["O", "8d", 0.1967, 0.5566, 0.6942]], "relaxed_in": "r²SCAN+U (U = 2.5 eV on Fe)", "starting_structure": "a measured one from the Crystallography Open Database"}, "notes_on_the_results": {"notes": ["Perturbation theory here doesn't take r²SCAN+U with spin, so the crystal was relaxed again in PBEsol+U, with a U of 3.5 eV on Fe. Its cell is then 1.1% smaller, and its gap on the k-mesh is 2.04 eV. In our tests on other crystals, without a U, PBEsol's electronic permittivity was typically 10% above measurement, and more at narrow gaps.", "Electronic permittivity ε∞, with the ions held: 6.67 along a, 6.29 along b and 6.39 along c, with a mean of 6.45. Well below the gap and above the vibrations, the mean gives a refractive index of 2.539, and the birefringence is 0.075.", "Born charges in e, as means over directions: Tb +3.89, Fe +4.07, O1 −2.67 (principal values −3.28, −2.80 and −1.93), O2 −2.65 (principal values −3.44, −2.36 and −2.15).", "Static permittivity, with the ions free and the cell held: 25.6 along a, 26.8 along b and 27.5 along c, with a mean of 26.6. Of the 20.2 that the ions add to the mean, 3.02 comes from the vibration at 309 cm⁻¹ (kinetic energy 52% Fe and 47% O), 3.02 from that at 244 cm⁻¹ (65% Fe and 33% O) and 2.58 from that at 234 cm⁻¹ (55% O and 42% Fe). The lowest vibration that adds 0.1 or more is at 158 cm⁻¹ (66% Fe, 23% Tb and 11% O), and adds 0.47. The polar vibrations' mean frequency, weighted by what each adds and taken over inverse squares, is 233 cm⁻¹.", "Optical vibrations at Γ, without the longitudinal shift, run from 78 to 626 cm⁻¹, and number 57. The lowest one's kinetic energy is 79% Tb and 13% O, and the highest one's 100% O. With the field that a long polar wave brings, the polar vibrations reach 618 cm⁻¹ at most, so the highest frequency is still the 626 of one that isn't polar."]}, "run_times": {"this_calculation": ["Our DFT code, PBEsol+U single point (20 atoms, 36 k-points, spin-polarised): 15 s on 4 vCPUs (AMD EPYC).", "Our DFT code, PBEsol+U single point (20 atoms, 180 k-points, spin-polarised): 20 s on 16 vCPUs (AMD EPYC).", "Our DFT code, PBEsol+U relaxation (20 atoms, 36 k-points, spin-polarised, 6 steps): 28 s on 16 vCPUs (AMD EPYC).", "Our DFT code, PBEsol+U single point with band energies, 2 runs (20 atoms, 180 k-points, spin-polarised): 27 s (bands at 5 k-points) and 31 s (bands at 102 k-points) on 16 vCPUs (AMD EPYC).", "Our DFT code, PBEsol+U DFPT Γ-point phonons, permittivity and Born charges with their ground state (20 atoms, 72 k-points, 288-point k-mesh for the field's response in a reduced basis, spin-polarised): 33 min on 16 vCPUs (AMD EPYC).", "Together these used 9.2 vCPU-hours."]}}